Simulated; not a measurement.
{"property": "core-level binding energies and their shifts (XPS)", "surface": "bare monoclinic HfO₂(-111)", "species": "What this step leaves on the surface.", "step": "Dissociative adsorption, on bare monoclinic HfO₂(-111): Ti(OiPr)₄ dissociates at its bond to OiPr", "equation": "Ti(OiPr)₄ → Ti(OiPr)₃* + OiPr*", "notation": "A star marks what is bound to the surface. OiPr is isopropoxo.", "molecules": ["Ti(OiPr)₄, tetraisopropoxotitanium (TTIP)"], "structure_from": "r²SCAN+rVV10 in our DFT code relaxed it, after a search with a learned potential. In that functional the step's energy is -4.00 eV, where a negative one is downhill. That doesn't show that the step occurs, and the product may have lower forms.", "series": ["Core levels after a step on several surfaces: Ti(OiPr)₄ dissociates at its bond to OiPr, changing the surface", "Core levels after a step on bare monoclinic HfO₂(-111): TiL₄ dissociates at its bond to L, changing the ligand L"], "slab": "The slab was cut from the bulk crystal, with 3 trilayers, of which the lowest is held. Its back is bare and relaxed. Here its cell has 76 O, 36 Hf, Ti, 12 C and 28 H in all, on 1.31 nm², which makes 0.76 of the added species per nm².", "definition": "A binding energy is the energy that takes one electron out of that atom's core shell, with the other electrons relaxed and the nuclei held, as in the main line of an X-ray photoelectron spectrum (XPS). It counts from the clean face's vacuum level, with the substrate's own lines held where they are on the clean face, as spectra are aligned in practice. A measured spectrum counts from the sample's Fermi level, and so lies several eV lower, so it's the distances between the lines here, the substrate's included, that compare with one. A shift is this line less the other, so that a positive one is a higher binding energy. Its initial-state part is the change in the depth of the shell's Kohn–Sham level without a hole, and its final-state part is the rest, which is negative where the hole is better screened. Satellites, multiplets and vibrations are left out.", "method": "Plane-wave PAW DFT in VASP 6.6.1, in r²SCAN, HSE06 and PBEsol, all on that one structure, with a cutoff of 450 eV, real-space projectors, Gaussian smearing of 0.05 eV, the Γ point, and the Coulomb kernel cut off across the vacuum. The PAW files are O, Hf_sv_GW, Ti_sv, C and H. Each energy is the difference of two self-consistent total energies, with and without the hole (ΔSCF). The hole is spherical and has no spin, and the rest of the core is frozen. The runs have no spin. The electron leaves the slab. Our own classical correction turns the thin slab, with a hole in every cell, into a thick solid with one hole. It treats the hole as a charge in a layered dielectric (after Komsa and Pasquarello, Phys. Rev. Lett. 110, 095505, 2013), whose permittivity is the slab's own answer to a field in r²SCAN. With a hole the bands' fillings are held, with few or no empty bands, so VASP's warnings of too few bands and of their order are expected. The energy is minimised until a step gains under 3 meV, or for at most 16 steps (twice, if those still gain over 30), in PBEsol from the ground state's orbitals, and then in each other functional from the last one's. That aims at the state which grows out of the ground state, though where the hole pulls an empty level down, electrons can drift into it. Charges are Bader's, from critic2, and count the hole's own. They're only a rough guide to a shift, since a hole makes its atom's basin swell, and the border between two atoms of one element moves easily. So a species' gain of Bader electrons overstates what the hole draws from the slab, most of all where its atom is bonded to the surface. A bond here is a distance within about 0.4 Å of the sum of two covalent radii.", "scale": "The calculation gives only differences, so each functional is made to match one measured line of each element, which no shift depends on: Ti 2p3/2 at 453.8 eV from the Fermi level in titanium (as given by the X-Ray Data Booklet), with HSE06 made to match r²SCAN on TiCl4 gas instead; O 1s at 539.9 eV in H2O gas (as given by Ozaki et al., 2016); C 1s at 290.84 eV in CH4 gas (as given by Wang and Chong, 2025); Hf 4f7/2 at 14.2 eV from the Fermi level in hafnium (as given by the X-Ray Data Booklet), with HSE06 made to match r²SCAN on HfCl4 gas instead. ", "known_errors": "Our lab check was on OH, water and small molecules on oxides, half of them on TiO₂. r²SCAN missed 14 measured shifts between two lines of one element in one sample by 0.30 eV on average, or 11% of their mean size (HSE06 by 0.31 eV and PBEsol by 0.29 eV), and by 1.1 at most, and had the right sign in 14 of the 14 of 0.2 eV or more. It missed 4 distances between lines of unlike elements by 0.34 eV on average, or 0.16% (HSE06 by 0.26 eV and PBEsol by 0.53 eV), and by 0.5 at most. That met our own marks. It had no case like this one, with such a species on this sort of substrate, so these values' errors may be larger. A transition metal's own line in a compound is less sure: r²SCAN missed 6 measured shifts of Ti, Cr, Fe and Co between gases by 0.45 eV on average, or 18% (HSE06 by 0.30 eV). The scale of Ti and Hf is set in a metallic crystal, and carries over to other materials less well. On such scales r²SCAN's binding energies of gases were off from measurements by -0.1 to +0.1 eV for Sn, -1.2 to -0.3 eV for Ti, -1.1 to -0.3 eV for Cr, +0.3 to +0.4 eV for Fe and +0.2 to +0.9 eV for Co (at most 0.3%), and no other element was tested. A distance between such a line and another element's has that error too, and shifts between like compounds should be surer. On the molecules by which we chose the PAW files, r²SCAN's shifts differed on average from those of all-electron PySCF, whose whole core relaxes, by 0.09 eV for Ti (3%; 3 molecules; 0.10 eV in the final-state part alone), 0.03 eV for O (2%; 8 molecules; 0.05 eV in the final-state part alone), 0.05 eV for C (1%; 10 molecules; 0.03 eV in the final-state part alone) and 0.04 eV for Hf (2%; 3 molecules; 0.25 eV in the final-state part alone). In tests on a few insulators and semiconductors, a line moved by 0.03 eV on average and 0.16 at most with the holes twice as far apart, at the same coverage (21 holes, in PBEsol); by 0.03 eV on average and 0.10 at most with a thicker slab (9 holes, in PBEsol); by 0.01 eV on average and 0.08 at most with a finer k-mesh (15 holes, in PBEsol); by 0.03 eV on average and 0.13 at most with a cutoff of 600 eV and exact projectors (9 holes, in r²SCAN). Between our thin slabs of one compound, the distance of the substrate's own lines from each other varies by up to about 0.4 eV (0.7 in SrTiO₃). No shift of a surface species from a free molecule was checked against measurements, and such a one also has the error of the face's vacuum level. The lines are for this coverage, and include the field of the species in the other cells. In three PBEsol tests outside metals, a quarter of the coverage moved a line by 0.14 to 0.37 eV, or 14 to 27% of the species' change to the vacuum level. A line also depends on its structure: bonds 0.02 Å shorter moved one molecule's Hf 4f by 0.22 eV.", "substrate": {"about": "Its own lines are of a hole on one atom near the clean slab's middle, which is only 4 Å under its outermost atoms, moved by their initial-state shifts to the mean of that element's atoms there.", "binding_energy_eV": {"Hf 4f7/2": {"r²SCAN": 21.57, "HSE06": 21.54, "PBEsol": 21.24}, "O 1s": {"r²SCAN": 535.48, "HSE06": 535.48, "PBEsol": 535.65}}, "standard_deviation_of_those_atoms'_levels_in_r²SCAN_eV": {"Hf": 0.1, "O": 0.33}, "electronic_permittivity_in_the_slab's_middle_in_r²SCAN": 4.5, "change_of_the_vacuum_level_from_the_clean_face's_in_r²SCAN_eV": -1.05}, "lines": [{"line": "Ti 2p3/2", "atom": "Ti1", "which_is": "Ti in C9H21O3Ti, bonded to 3 O, and to 2 O of the surface", "atoms_like_it_with_itself": 1, "bond_lengths_ang": {"O": [1.78, 1.88, 1.96], "surface O": [1.84, 2.14]}, "height_over_the_clean_face's_outermost_heavy_atom_ang": 1.0, "doubt": "Its energy was slow to settle, probably as electrons drifted into a level that the hole pulls down. So every functional's value may include some or all of that transfer, and a measured line may be split, or lie higher. ", "binding_energy_eV": {"r²SCAN": 462.83, "HSE06": 463.08, "PBEsol": 462.48}, "shifts": [{"from": "free Ti(OiPr)4's Ti bonded to 4 O", "eV": {"r²SCAN": 0.54, "HSE06": 0.6, "PBEsol": 0.5}, "initial-state_part_in_r²SCAN_eV": 1.84, "final-state_part_in_r²SCAN_eV": -1.3}], "in_r²SCAN": {"bader_charge_without_and_with_the_hole_e": [2.25, 2.02], "species'_gain_of_bader_electrons_with_the_hole": 0.5, "correction_for_the_hole's_images_already_included_eV": 2.62}}, {"line": "O 1s", "atom": "O2", "which_is": "O in C9H21O3Ti, bonded to C and Ti, and to Hf of the surface", "atoms_like_it_with_itself": 2, "bond_lengths_ang": {"C": [1.45], "Ti": [1.88], "surface Hf": [2.25]}, "height_over_the_clean_face's_outermost_heavy_atom_ang": 1.1, "binding_energy_eV": {"r²SCAN": 536.9, "HSE06": 536.93, "PBEsol": 537.0}, "shifts": [{"from": "the substrate's own line", "eV": {"r²SCAN": 1.41, "HSE06": 1.44, "PBEsol": 1.34}, "initial-state_part_in_r²SCAN_eV": 1.02, "final-state_part_in_r²SCAN_eV": 0.39}, {"from": "free Ti(OiPr)4's O bonded to C and Ti", "eV": {"r²SCAN": 0.57, "HSE06": 0.59, "PBEsol": 0.56}, "initial-state_part_in_r²SCAN_eV": 1.66, "final-state_part_in_r²SCAN_eV": -1.09}], "in_r²SCAN": {"bader_charge_without_and_with_the_hole_e": [-1.19, -0.73], "species'_gain_of_bader_electrons_with_the_hole": 0.24, "range_of_the_like_atoms'_initial-state_shifts_from_this_one_eV": [0.0, 0.05], "correction_for_the_hole's_images_already_included_eV": 2.63}}, {"line": "C 1s", "atom": "C3", "which_is": "C in C9H21O3Ti, bonded to H, O and 2 C", "atoms_like_it_with_itself": 3, "bond_lengths_ang": {"H": [1.09], "O": [1.45], "C": [1.51, 1.51]}, "height_over_the_clean_face's_outermost_heavy_atom_ang": 2.1, "binding_energy_eV": {"r²SCAN": 291.77, "HSE06": 291.85, "PBEsol": 291.77}, "shifts": [{"from": "free Ti(OiPr)4's C bonded to H, O and 2 C", "eV": {"r²SCAN": 0.02, "HSE06": 0.02, "PBEsol": -0.01}, "initial-state_part_in_r²SCAN_eV": 1.04, "final-state_part_in_r²SCAN_eV": -1.02}], "in_r²SCAN": {"bader_charge_without_and_with_the_hole_e": [0.49, -0.58], "species'_gain_of_bader_electrons_with_the_hole": 0.17, "range_of_the_like_atoms'_initial-state_shifts_from_this_one_eV": [0.0, 0.14], "correction_for_the_hole's_images_already_included_eV": 2.73}}, {"line": "O 1s", "atom": "O4", "which_is": "O in C3H7O, bonded to C, and to Hf of the surface", "atoms_like_it_with_itself": 1, "bond_lengths_ang": {"C": [1.4], "surface Hf": [1.98]}, "height_over_the_clean_face's_outermost_heavy_atom_ang": 1.2, "binding_energy_eV": {"r²SCAN": 535.37, "HSE06": 535.3, "PBEsol": 535.53}, "shifts": [{"from": "the substrate's own line", "eV": {"r²SCAN": -0.12, "HSE06": -0.18, "PBEsol": -0.12}, "initial-state_part_in_r²SCAN_eV": -0.71, "final-state_part_in_r²SCAN_eV": 0.59}, {"from": "free Ti(OiPr)4's O bonded to C and Ti", "eV": {"r²SCAN": -0.96, "HSE06": -1.03, "PBEsol": -0.9}, "initial-state_part_in_r²SCAN_eV": -0.07, "final-state_part_in_r²SCAN_eV": -0.89}], "in_r²SCAN": {"bader_charge_without_and_with_the_hole_e": [-1.23, -0.73], "species'_gain_of_bader_electrons_with_the_hole": 0.23, "correction_for_the_hole's_images_already_included_eV": 2.62}}, {"line": "O 1s", "atom": "O5", "which_is": "O in C9H21O3Ti, bonded to C and Ti", "atoms_like_it_with_itself": 1, "bond_lengths_ang": {"C": [1.42], "Ti": [1.78]}, "height_over_the_clean_face's_outermost_heavy_atom_ang": 2.6, "binding_energy_eV": {"r²SCAN": 536.7, "HSE06": 536.68, "PBEsol": 536.82}, "shifts": [{"from": "the substrate's own line", "eV": {"r²SCAN": 1.21, "HSE06": 1.2, "PBEsol": 1.17}, "initial-state_part_in_r²SCAN_eV": 0.87, "final-state_part_in_r²SCAN_eV": 0.34}, {"from": "free Ti(OiPr)4's O bonded to C and Ti", "eV": {"r²SCAN": 0.37, "HSE06": 0.35, "PBEsol": 0.39}, "initial-state_part_in_r²SCAN_eV": 1.51, "final-state_part_in_r²SCAN_eV": -1.14}], "in_r²SCAN": {"bader_charge_without_and_with_the_hole_e": [-1.12, -0.69], "species'_gain_of_bader_electrons_with_the_hole": 0.27, "correction_for_the_hole's_images_already_included_eV": 2.74}}, {"line": "C 1s", "atom": "C6", "which_is": "C in C9H21O3Ti, bonded to 3 H and C", "atoms_like_it_with_itself": 6, "bond_lengths_ang": {"H": [1.09, 1.09, 1.09], "C": [1.52]}, "height_over_the_clean_face's_outermost_heavy_atom_ang": 2.8, "binding_energy_eV": {"r²SCAN": 290.16, "HSE06": 290.18, "PBEsol": 290.17}, "shifts": [{"from": "free Ti(OiPr)4's C bonded to 3 H and C", "eV": {"r²SCAN": 0.01, "HSE06": 0.01, "PBEsol": 0.01}, "initial-state_part_in_r²SCAN_eV": 0.97, "final-state_part_in_r²SCAN_eV": -0.96}], "in_r²SCAN": {"bader_charge_without_and_with_the_hole_e": [0.07, -1.09], "species'_gain_of_bader_electrons_with_the_hole": 0.12, "range_of_the_like_atoms'_initial-state_shifts_from_this_one_eV": [-0.17, 0.19], "correction_for_the_hole's_images_already_included_eV": 2.82}}, {"line": "C 1s", "atom": "C7", "which_is": "C in C3H7O, bonded to H, O and 2 C", "atoms_like_it_with_itself": 1, "bond_lengths_ang": {"H": [1.1], "O": [1.4], "C": [1.52, 1.52]}, "height_over_the_clean_face's_outermost_heavy_atom_ang": 2.4, "binding_energy_eV": {"r²SCAN": 291.2, "HSE06": 291.23, "PBEsol": 291.25}, "shifts": [{"from": "free Ti(OiPr)4's C bonded to H, O and 2 C", "eV": {"r²SCAN": -0.55, "HSE06": -0.6, "PBEsol": -0.53}, "initial-state_part_in_r²SCAN_eV": 0.43, "final-state_part_in_r²SCAN_eV": -0.98}], "in_r²SCAN": {"bader_charge_without_and_with_the_hole_e": [0.69, -0.48], "species'_gain_of_bader_electrons_with_the_hole": 0.17, "correction_for_the_hole's_images_already_included_eV": 2.75}}, {"line": "C 1s", "atom": "C8", "which_is": "C in C3H7O, bonded to 3 H and C", "atoms_like_it_with_itself": 2, "bond_lengths_ang": {"H": [1.09, 1.09, 1.09], "C": [1.52]}, "height_over_the_clean_face's_outermost_heavy_atom_ang": 2.6, "binding_energy_eV": {"r²SCAN": 289.56, "HSE06": 289.55, "PBEsol": 289.58}, "shifts": [{"from": "free Ti(OiPr)4's C bonded to 3 H and C", "eV": {"r²SCAN": -0.59, "HSE06": -0.62, "PBEsol": -0.58}, "initial-state_part_in_r²SCAN_eV": 0.37, "final-state_part_in_r²SCAN_eV": -0.96}], "in_r²SCAN": {"bader_charge_without_and_with_the_hole_e": [0.0, -1.1], "species'_gain_of_bader_electrons_with_the_hole": 0.14, "range_of_the_like_atoms'_initial-state_shifts_from_this_one_eV": [0.0, 0.29], "correction_for_the_hole's_images_already_included_eV": 2.77}}, {"line": "O 1s", "atom": "O9", "which_is": "surface O bonded to 3 Hf, and to Ti of the species", "atoms_like_it_with_itself": 1, "bond_lengths_ang": {"Hf": [2.14, 2.17, 2.19], "species Ti": [2.14]}, "height_over_the_clean_face's_outermost_heavy_atom_ang": -1.1, "binding_energy_eV": {"r²SCAN": 535.49, "HSE06": 535.54, "PBEsol": 535.64}, "shifts": [{"from": "the substrate's own line", "eV": {"r²SCAN": 0.01, "HSE06": 0.06, "PBEsol": -0.01}, "initial-state_part_in_r²SCAN_eV": -0.03, "final-state_part_in_r²SCAN_eV": 0.04}], "in_r²SCAN": {"bader_charge_without_and_with_the_hole_e": [-1.32, -0.82], "correction_for_the_hole's_images_already_included_eV": 2.46}}, {"line": "Hf 4f7/2", "atom": "Hf10", "which_is": "surface Hf bonded to 6 O, and to O of the species", "atoms_like_it_with_itself": 3, "bond_lengths_ang": {"O": [2.06, 2.07, 2.14, 2.16, 2.17, 2.21], "species O": [2.25]}, "height_over_the_clean_face's_outermost_heavy_atom_ang": -1.1, "binding_energy_eV": {"r²SCAN": 21.54, "HSE06": 21.53, "PBEsol": 21.2}, "shifts": [{"from": "the substrate's own line", "eV": {"r²SCAN": -0.02, "HSE06": -0.01, "PBEsol": -0.04}, "initial-state_part_in_r²SCAN_eV": -0.06, "final-state_part_in_r²SCAN_eV": 0.04}], "in_r²SCAN": {"bader_charge_without_and_with_the_hole_e": [2.65, 2.79], "range_of_the_like_atoms'_initial-state_shifts_from_this_one_eV": [-0.11, 0.23], "correction_for_the_hole's_images_already_included_eV": 2.43}}, {"line": "O 1s", "atom": "O11", "which_is": "surface O bonded to 2 Hf, and to Ti of the species", "atoms_like_it_with_itself": 1, "bond_lengths_ang": {"Hf": [2.1, 2.29], "species Ti": [1.84]}, "height_over_the_clean_face's_outermost_heavy_atom_ang": 0.1, "binding_energy_eV": {"r²SCAN": 535.24, "HSE06": 535.27, "PBEsol": 535.38}, "shifts": [{"from": "the substrate's own line", "eV": {"r²SCAN": -0.24, "HSE06": -0.22, "PBEsol": -0.27}, "initial-state_part_in_r²SCAN_eV": -0.12, "final-state_part_in_r²SCAN_eV": -0.12}], "in_r²SCAN": {"bader_charge_without_and_with_the_hole_e": [-1.21, -0.77], "correction_for_the_hole's_images_already_included_eV": 2.54}}], "agreement_of_the_functionals": {"shifts_whose_sign_they_agree_on": 10, "shifts_whose_sign_they_disagree_on": 0, "other_shifts_within_0.1_eV_of_zero_in_one_or_more": 4, "their_mean_span": "0.06 eV, or 12% of the shifts' mean size"}, "clean_face's_top_atoms'_binding_energies_in_r²SCAN_eV": ["O bonded to 2 Hf, 0.0 Å deep: 534.35", "Hf bonded to 6 O, 1.4 Å deep: 21.67", "O bonded to 3 Hf, 0.5 Å deep: 535.17", "Hf bonded to 7 O, 1.4 Å deep: 21.33", "O bonded to 4 Hf, 2.2 Å deep: 535.37", "O bonded to 3 Hf, 1.0 Å deep: 535.04", "O bonded to 3 Hf, 2.5 Å deep: 535.28"], "structure": {"about": "In Å, with z along the outward normal. The atoms with lines are numbered, and the rest of the species and the slab's nearest atoms follow.", "cell_ang": [[11.87, 0.0, 0.0], [-4.945, 11.033, 0.0], [0.0, 0.0, 25.0]], "atoms": ["Ti1 0.00 0.00 0.00", "O2 -1.63 -0.93 0.11", "C3 -2.62 -1.24 1.13", "O4 -2.02 2.65 0.23", "O5 0.45 0.52 1.65", "C6 2.11 2.26 1.79", "C7 -2.14 3.35 1.43", "C8 -3.58 3.82 1.62", "O9 -0.05 -0.58 -2.06", "Hf10 -2.12 -1.23 -2.06", "O11 0.24 1.60 -0.88", "C -1.14 4.50 1.53", "H -0.13 4.14 1.32", "H -1.38 5.27 0.79", "H -1.16 4.95 2.52", "H -1.91 2.65 2.25", "H -3.86 4.52 0.84", "H -4.26 2.97 1.58", "H -3.70 4.31 2.60", "C -2.17 -2.47 1.88", "C -2.84 -0.04 2.02", "H -2.00 -3.31 1.19", "H -1.24 -2.27 2.42", "H -2.93 -2.77 2.60", "H -3.54 -1.47 0.59", "H -3.08 0.84 1.41", "H -3.67 -0.24 2.70", "H -1.95 0.18 2.61", "C 1.01 1.49 2.51", "C 1.51 0.79 3.77", "H 2.49 3.06 2.42", "H 2.94 1.59 1.54", "H 1.72 2.68 0.86", "H 0.20 2.18 2.78", "H 2.32 0.10 3.52", "H 0.71 0.24 4.25", "H 1.90 1.53 4.48", "C 3.12 -1.82 1.35", "C 1.67 -2.16 1.07", "C 1.39 -3.64 1.02", "O 1.23 -1.52 -0.16", "H 3.40 -2.13 2.36", "H 3.28 -0.74 1.28", "H 3.80 -2.33 0.66", "H 1.06 -1.73 1.87", "H 1.59 -4.10 1.99", "H 0.35 -3.85 0.75", "H 2.03 -4.15 0.29", "Hf -1.55 2.77 -1.69", "O -2.00 -1.53 -4.10", "O -3.28 -2.81 -1.41", "Hf 1.27 1.01 -2.60", "O -2.63 0.82 -1.69", "O -0.83 -2.97 -1.99", "Hf 1.13 -2.41 -2.25", "O -4.12 -0.79 -2.90", "O 3.12 -2.89 -1.64", "O -0.58 -5.49 -0.96", "O -6.15 -1.84 -0.96", "O 2.28 -0.85 -3.10", "O -0.46 1.91 -3.39", "O 2.36 -6.33 -1.47", "O -0.12 4.32 -1.83", "Hf -7.66 -0.96 -1.86", "O 3.05 0.94 -1.45", "Hf 3.60 -4.87 -2.16", "O 2.20 2.92 -2.94", "O 0.72 -2.48 -4.44", "O 1.51 -4.38 -2.90", "Hf 0.51 -6.30 -2.42", "Hf -5.10 -2.68 -2.42", "Hf -2.09 -4.63 -1.89"]}, "run_times": ["the ground state of a slab in VASP, in PBEsol and then r²SCAN and then HSE06, with its answer to a field (153 atoms): 4,228 s on 16 vCPUs (AMD EPYC).", "a core hole of a slab in VASP, in PBEsol and then r²SCAN and then HSE06, 11 runs (153 atoms): 2,258 to 4,284 s each on 16 vCPUs (AMD EPYC, Intel Xeon)."]}